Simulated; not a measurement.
{"formula": "Ba3SeF3", "space_group": "R-3", "property": "band gap under pressure", "method": {"name": "r²SCAN+rVV10, from cells of slightly less and more volume with the shape and atoms relaxed, at 0 K", "program": "dft", "known_error": "In our tests of r²SCAN on nine mostly stiff crystals without moments, the gap's dE/d ln V was on average 1.0 eV from the measured one and its dE/dP 7 meV per GPa, though a soft crystal's error per GPa can be many times that."}, "caution": "Some of these results are doubtful; see the notes after them.", "structure": {"cell": {"a": 7.73, "c": 22.329}, "sites": [["Ba", "18f", 0.0003, 0.3293, 0.088], ["Se", "6c", 0, 0, 0.3333], ["F", "18f", 0.0019, 0.6678, 0.4604]], "relaxed_in": "r²SCAN+rVV10", "starting_structure": "a calculated one from the Alexandria database"}, "values": {"gap_slope_with_pressure_meV_per_GPa": -16.7, "gap_slope_with_log_volume_eV": 0.69, "least_direct_gap_slope_with_log_volume_eV": 0.69, "hydrostatic_bulk_modulus_GPa": 41.4}, "ground_state": {"method": "r²SCAN+rVV10", "program": "dft", "energy_above_hull_meV_per_atom": 65, "band_gap_eV": 0.46, "magnetic_order": "none"}, "notes_on_the_results": {"notes": ["With 2% less and more volume (steps of 0.02 in ln V), and the shape and atoms relaxed, the pressure changes by +0.86 and −0.79 GPa, which is a bulk modulus of 41.4 GPa. Each 1% of volume changes a by 0.35% and c by 0.30%.", "The r²SCAN+rVV10 gap changes by −14 meV when squeezed and by +14 meV when stretched, so dE/d ln V is 0.69 eV and dE/dP is −16.7 meV per GPa.", "The gap stays direct, so the least direct gap has nearly the same slope.", "A slope of under 1 eV in the volume is within the method's error, so even its sign is unsure.", "The remaining notes are on the crystal's structure and ground state.", "In r²SCAN+rVV10, a gap as narrow as this crystal's is often half the real one, or less."]}, "run_times": {"this_property": ["r²SCAN+rVV10 relaxation in a fixed cell, 5 runs (14 atoms, 100 k-points): from 8 s (2 steps) to 16 s (3 steps) on 16 vCPUs (AMD EPYC), summing to 58 s.", "r²SCAN+rVV10 single point with band energies, 3 runs (14 atoms, 4×4×4 k-mesh, bands at 15 k-points): 7 to 9 s each on 16 vCPUs (AMD EPYC), summing to 23 s.", "Together these used 22 vCPU-minutes."]}}